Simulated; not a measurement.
{"formula": "RbAuBrCl2", "space_group": "C2/m", "property": "orbital make-up of the electronic states", "method": {"name": "r²SCAN+rVV10, with Löwdin's projections of the states", "program": "our DFT code", "known_error": "In our tests on 61 crystals, our DFT code and VASP agreed within 0.05 eV on a centre and 1 point on a share nine times in ten, but another choice of orbitals often changes a share by 10 to 60% of itself, and typically moves a centre by 0.1 eV, or by 0.3 for an early metal's d and 0.7 for a metal's p."}, "notes": ["Our DFT code projects the states on free atoms' orbitals, made orthogonal by Löwdin's method, and our own script averages over energy, so counts and shares are approximate.", "A shell's centre is the mean energy of the middle 80% of its filled states, over all its element's atoms, and its marks are the means around their 10% and 90% points. Its count includes its share of the bonds, so a formally empty shell has one too.", "Energies are from the valence-band top, and states are counted down to −12 eV, or −17 for Rb 4p, Br 4p and Cl 3p. A shell may have gaps between its marks, so its centre is a mean and needn't be a level. Weight in a distant band can pull a mark far out, and the centre too.", "The shares of the highest filled and the lowest empty state are means over any states that are degenerate with them. Those within 0.3 eV can differ, since a flatter band nearby can outweigh that state.", "The rest of the states lies in shells that aren't named, such as most elements' outer s, or in no orbital, as between the atoms. Most metals' empty p shells aren't projected on, so their neighbours' counts and shares take in part of that weight.", "These states are calculated without spin–orbit coupling, which would split Au 5d, Br 4p and Rb 4p."], "caution": "The crystal's structure or ground state is in some doubt; see the notes after the results.", "values": {"filled_shells": {"Rb 4p": {"electrons_per_atom": 6.0, "centre_eV": -9.77, "lower_mark_eV": -9.8, "upper_mark_eV": -9.7}, "Au 5d": {"electrons_per_atom": 9.3, "centre_eV": -3.15, "lower_mark_eV": -5.6, "upper_mark_eV": -1.0}, "Br 4p": {"electrons_per_atom": 5.5, "centre_eV": -1.94, "lower_mark_eV": -4.3, "upper_mark_eV": -0.6}, "Cl 3p": {"electrons_per_atom": 5.5, "centre_eV": -2.75, "lower_mark_eV": -5.4, "upper_mark_eV": -1.4}}, "shares_within_0.3_eV_of_the_valence_band_top_percent": {"Au 5d": 37, "Cl 3p": 21, "Br 4p": 20, "the rest": 22}, "shares_within_0.3_eV_of_the_conduction_band_bottom_percent": {"Cl 3p": 54, "Au 5d": 35, "Br 4p": 5, "the rest": 6}, "shares_of_the_highest_filled_state_percent": {"Au 5d": 36, "Cl 3p": 22, "Br 4p": 19, "the rest": 22}, "shares_of_the_lowest_empty_state_percent": {"Cl 3p": 56, "Au 5d": 34, "Br 4p": 4, "the rest": 6}}, "structure": {"cell": {"a": 12.318, "b": 7.006, "c": 7.819, "beta": 117.89}, "sites": [["Rb", "4i", 0.2274, 0, 0.7112], ["Au", "2a", 0, 0, 0], ["Au", "2d", 0, 0.5, 0.5], ["Br", "4i", 0.223, 0, 0.1486], ["Cl", "8j", 0.0335, 0.2647, 0.3179]], "relaxed_in": "r²SCAN+rVV10", "starting_structure": "a calculated one, made by putting other elements into a structure from the Materials Project or the Crystallography Open Database and relaxing it with the learned potential PET-OMat"}, "ground_state": {"method": "r²SCAN+rVV10", "program": "our DFT code", "energy_above_hull_meV_per_atom": 10, "magnetic_order": "none"}, "repeats": [{"of": "the analysis of the shells", "report": ["Our own script projected VASP's r²SCAN+rVV10 states of our DFT code's structure on free atoms' orbitals, made orthogonal by Löwdin's method, so counts and shares are approximate.", "Filled states per atom, of the shells that this analysis covers, with their centre, and in brackets their mean energies around the 10% and the 90% mark: Rb 4p, 6.0 electrons at −9.76 eV (−9.79 to −9.71); Au 5d, 9.3 electrons at −3.17 eV (−5.59 to −0.97); Br 4p, 5.5 electrons at −1.91 eV (−4.31 to −0.62); Cl 3p, 5.5 electrons at −2.73 eV (−5.37 to −1.39).", "Energies are from the valence-band top, and states are counted down to −12 eV, or −17 for Rb 4p, Br 4p and Cl 3p. A shell may have gaps between its marks, and a little weight in a distant band can pull either one far out.", "The highest energy at which Rb 4p holds most of the states is −9.70 eV, and the next band begins 3.25 eV above that."]}, {"of": "the analysis of the band edges", "report": ["Our own script projected VASP's r²SCAN+rVV10 states of our DFT code's structure on free atoms' orbitals, made orthogonal by Löwdin's method, so counts and shares are approximate.", "States within 0.3 eV of the valence-band top: 36% Au 5d, 21% Cl 3p, 21% Br 4p and 22% in other orbitals. The highest filled state itself is 36% Au 5d, 22% Cl 3p, 20% Br 4p and 22% in other orbitals.", "States within 0.3 eV of the conduction-band bottom: 55% Cl 3p, 34% Au 5d, 5% Br 4p and 6% in other orbitals. The lowest empty state itself is 57% Cl 3p, 33% Au 5d, 5% Br 4p and 6% in other orbitals.", "The analysis covers only Au 5d, Br 4p and Cl 3p, so any other shell, such as the s of Rb and Au, counts among the other orbitals, however large its part."]}], "notes_on_the_results": {"notes": ["The highest energy at which Rb 4p holds most of the states is −9.70 eV, and the next band begins 3.25 eV above that.", "The remaining notes are on the crystal's structure and ground state.", "In our tests on compounds of Rh, Ir, Pd, Pt or Au with oxygen or a halogen, so narrow a gap in r²SCAN+rVV10 was typically 45 to 65% narrower than HSE06's, which may itself be too wide."]}, "run_times": {"this_property": ["Our DFT code, r²SCAN+rVV10 single point with density of states (10 atoms, 180 k-points, 800-point k-mesh for the density of states): 49 s on 16 vCPUs (Intel Xeon)."]}}